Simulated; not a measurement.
{"formula": "RhAsTe", "space_group": "P2_13", "property": "electronic permittivity and Born charges", "method": {"name": "HSE06 perturbation theory, with the ions held, on the structure from r²SCAN", "program": "dft", "known_error": "In our tests of HSE06 on 19 crystals without moments, the electronic permittivity was typically 2% from the measured one, and at worst 35% too low."}, "notes": ["The indices and the reflectance, at normal incidence, hold well below the gap and above the vibrations, and the polarisability is by Clausius and Mossotti's relation.", "Tensors have x along a and y in the plane of a and b, and a Born tensor is that of the atom at its site's listed position, with a row for each direction of the field.", "The structure's stability wasn't tested in HSE06.", "The values leave out spin–orbit coupling."], "caution": "Some of these results are doubtful; see the notes after them.", "values": {"electronic_permittivity": 19.4, "refractive_index": 4.41, "principal_refractive_indices": [4.41, 4.41, 4.41], "birefringence": 0.0, "reflectance_below_the_gap": 0.397, "electronic_polarisability_Å3_per_formula_unit": 12.3, "electronic_permittivity_tensor": [[19.4, 0, 0], [0, 19.4, 0], [0, 0, 19.4]], "born_charges_e": [{"site": "Rh", "mean": -3.7, "tensor": [[-3.7, -0.53, -1.07], [-1.07, -3.7, -0.53], [-0.53, -1.07, -3.7]]}, {"site": "As", "mean": 2.42, "tensor": [[2.42, 0.23, 0.53], [0.53, 2.42, 0.23], [0.23, 0.53, 2.42]]}, {"site": "Te", "mean": 1.27, "tensor": [[1.27, 0.07, 0.47], [0.47, 1.27, 0.07], [0.07, 0.47, 1.27]]}]}, "structure": {"cell": {"a": 6.204}, "sites": [["Rh", "4a", 0.2608, 0.2608, 0.2608], ["As", "4a", 0.8721, 0.8721, 0.8721], ["Te", "4a", 0.6281, 0.6281, 0.6281]], "relaxed_in": "r²SCAN", "starting_structure": "a calculated one from the Alexandria database"}, "ground_state": {"method": "r²SCAN", "program": "dft", "energy_above_hull_meV_per_atom": 8, "magnetic_order": "none"}, "notes_on_the_results": {"notes": ["Where the gap without exact exchange is narrow or closed, as it is here, HSE06's electronic permittivity can be far off.", "The remaining notes are on the crystal's structure and ground state.", "The crystal lies 8 meV per atom above another structure of this formula, one built by analogy in space group Pbca.", "Without spin–orbit coupling, a narrow gap in r²SCAN of a compound of Sb, Te, Hg or Tl can be too wide as well as too narrow."]}, "run_times": {"this_property": ["HSE06 single point (12 atoms, 32 k-points): 24 s on 16 vCPUs (Intel Xeon).", "HSE06 DFPT permittivity and Born charges with their ground state (12 atoms, 32 k-points, further k-points of its own for the field's response): 7.7 min on 16 vCPUs (Intel Xeon).", "Together these used 2.2 vCPU-hours."]}}